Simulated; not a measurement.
{"film": "amorphous In–Zn oxide (In:Zn = 5:1)", "defect": "one added H", "method": "Plane-wave PAW DFT in VASP 6.6.1, with the potentials In_d, Ga_d_GW, Zn, O and H, at 450 eV, in a periodic amorphous cell of about 72 metal atoms, made self-consistent at the one k-point (¼, ¼, ¼). Each run begins with a rough one in PBEsol, which in a charged cell gives a BRMIX warning, as it starts from neutral atoms. Every run is a single point at a structure that r²SCAN relaxed in our DFT code, in a cell that a learned potential had quenched. A defect's structure is a minimum from a search about one site. It needn't be the lowest there, nor its charge the stable one. The cell has one defect for about 100 O, and a uniform background cancels any charge. Its O are matched to the perfect film's by the least movement, which also names any vacant site, and a distance from the defect is from the nearest of that site and its H. r²SCAN and LAK are meta-GGAs, and HSE06 is a screened hybrid. A shift is a core electron's binding energy, as XPS sees it, less its element's mean in the perfect cell. An initial-state shift has no hole, and is that of the depth of r²SCAN's 1s level, for the metals too. A shift with the hole comes from the cost in total energy of taking an electron from one atom's O 1s, In 3d, Ga 2p or Zn 2p shell and out of the cell, while the valence electrons relax, without spin, and the atoms and the other core electrons are held. That cost less the 1s level's depth is set against its mean over eight O, or two atoms of that metal, drawn at random from the perfect cell, and the difference is added to the initial-state shift. A defect's cell is aligned with the perfect one on the levels of the half of the atoms that lie furthest from the defect. The atoms described are any hydroxyl's O, the nearest metal to any H on metal and, where electrons are trapped, the nearby metal or pair of metals whose spheres gain most s electrons in r²SCAN. Beside an H, those must also match the metals that hold the electrons in our DFT code. If that leaves no O or no metal, the most changed one is added, which is that within 4 Å whose 1s level the defect moves most, up or down. In, Ga and Zn count as bonded to O within 2.65, 2.35 and 2.5 Å, and to H within 2.45, 2.2 and 2.25, and H to O within 1.3.", "film's_making": "The film is modelled by 7 cubic, periodic and stoichiometric cells of 174 atoms, with no surface and no hydrogen of their own. A learned potential cooled each from a melt, at 30 K/ps from 1,900 to 700 K, at no pressure. Most compositions were cooled more slowly, but those like this one then tend to crystallise. 1 more of this film's cells was dropped for beginning to crystallise. r²SCAN relaxed the cells to zero pressure, though a cube keeps a shear stress of about 1 GPa, and aged them: it put a vacancy (neutral, and +2) or a proton at each O, or a hydride beside each metal atom, relaxed, undid that and relaxed again, and kept any form that was over 0.04 eV lower with no O–O or metal–metal bond. A wider search can still find lower ones. A sputtered or ALD film isn't made so, and its structure may differ.", "known_errors": "An initial-state shift can have the wrong sign beside a defect: in our first 450 or so defects, r²SCAN's hole added 0.4 to 1.0 eV at a hydroxyl, and took 0.3 to 1.0 eV from a metal with trapped electrons, 0.2 ± 0.1 from a hydride's metal and 0.1 ± 0.2 from an O beside a vacancy. Beside a charged defect that was alone, with no free carriers, the shifts would be roughly 0.2 eV higher for each positive charge and lower for each negative one, which can be 100% of them, and that isn't added. The few drawn atoms leave the zero of the shifts with a hole unsure by about 0.04 eV, or 8% of a shift of 0.5 eV. In five defects' cells, a cutoff of 600 eV or four k-points moved r²SCAN's shifts by at most 0.01 eV, or 2% of their mean size. Between gases, such shifts were within about 5% of those of PySCF with all electrons, though each metal had only two or three gases. No larger cell was tried, and no second code has repeated a film.", "lab_check": "Against hydroxyls' measured O 1s shifts in eight crystalline hydroxides and oxyhydroxides, r²SCAN's were 14% (0.16 eV) off on average, mostly too small, which passes our bar of 25%. LAK's and HSE06's were 12% off. In amorphous InGaZnO₄, ZnGa₂O₄ and ZnAl₂O₄, seven separations of O 1s from a metal's line, less the same in that metal's own oxide, were 92% (0.23 eV) off in r²SCAN, which misses that bar, though the sources themselves scatter by 0.1 to 0.3 eV. The shifts of metal–metal bonds in GaSe and InSe had the right sign and were 33% too small, but are too few for a test. No shift at a vacancy or a hydride was checked.", "series": "XPS shifts: added H atoms in amorphous In–Zn oxide (In:Zn = 5:1)", "cell": {"name": "cell 7, site 123", "atoms_with_no_defect": "In60 Zn12 O102", "side_Å": 13.26, "film's_density_g/cm³": 6.63}, "charge": "+1", "hydrogen_is": "a hydroxyl", "atoms_within_4_Å_of_the_defect_or_described_below,_by_their_numbers_in_this_cell,_xyz_in_Å": "H 174: 0.00 0.00 0.00; O 123: 0.43 -0.66 0.56; O 125: -1.38 1.43 0.71; O 170: -2.08 -1.07 -0.70; In 27: -0.20 0.56 2.40; O 115: 1.16 -0.52 -2.25; In 47: 2.06 -1.56 -0.47; In 24: -0.95 -0.47 -2.53; In 10: -1.08 -2.45 0.75; O 78: 1.66 1.32 2.10; O 79: -1.23 -1.25 2.63; O 110: -1.26 1.53 -2.49; In 6: -0.32 2.92 -1.22; In 33: -3.10 0.17 0.74; Zn 60: 2.35 1.08 -1.95; O 100: 1.70 2.62 -0.97; O 114: 0.67 -3.25 -0.27; O 77: 3.71 0.15 -0.95; In 50: 1.80 3.22 1.27", "atoms": [{"line": "O 1s of atom 123", "is": "a hydroxyl's O", "neighbours_(and_how_many_O_each_metal_has)": "In at 2.13 Å (6 O), In at 2.29 Å (5 O), In at 2.36 Å (6 O); H at 0.968 Å", "from_the_defect_Å": 0.97, "in_the_perfect_film": "In at 2.10 Å (6 O), In at 2.19 Å (5 O), In at 2.21 Å (5 O), In at 2.27 Å (6 O)", "moved_from_there_Å": 0.39, "initial-state_shift_in_r²SCAN_eV": 0.7, "of_which_the_change_from_the_perfect_film_eV": 0.94, "shift_with_the_hole_eV": {"r²SCAN": 1.53, "LAK": 1.69, "HSE06": 1.53}}, {"line": "In 3d of atom 24", "is": "the most changed metal within 4 Å", "neighbours": "O at 2.03, 2.06, 2.12, 2.23 and 2.40 Å; nearest metal In at 3.27 Å", "from_the_defect_Å": 2.74, "in_the_perfect_film": "O at 2.05, 2.13, 2.14, 2.14 and 2.21 Å; nearest metal In at 3.26 Å", "moved_from_there_Å": 0.84, "initial-state_shift_in_r²SCAN_eV": 0.44, "of_which_the_change_from_the_perfect_film_eV": 0.42, "shift_with_the_hole_eV": {"r²SCAN": 0.4, "LAK": 0.39, "HSE06": 0.44}}], "other_atoms_within_4_Å": {"columns": "the atom (and its neighbours), its distance from the defect in Å, its initial-state shift in r²SCAN, and the change in that from the perfect film, in eV", "rows": ["O 125 (In3) 2.11 0.00 0.20", "O 170 (In4) 2.45 -0.09 0.02", "In 27 (5 O) 2.47 0.11 0.21", "O 115 (In3Zn) 2.59 0.66 0.41", "In 47 (6 O) 2.63 0.11 0.13", "In 10 (6 O) 2.78 0.18 0.11", "O 78 (In2Zn) 2.98 -0.13 -0.13", "O 79 (In3Zn) 3.16 0.29 0.04", "O 110 (In3) 3.18 0.32 0.08", "In 6 (5 O) 3.19 -0.01 -0.02", "In 33 (5 O) 3.19 0.10 0.14", "Zn 60 (4 O) 3.24 0.14 0.12", "O 100 (In3Zn) 3.27 0.35 0.03", "O 114 (In4) 3.32 0.08 0.13", "O 77 (In3Zn) 3.83 -0.08 0.12", "In 50 (5 O) 3.90 -0.29 -0.08"]}, "initial-state_shifts_in_r²SCAN_of_the_cell's_101_O_other_than_a_hydroxyl's": {"mean_change_from_the_perfect_film_of_the_9_within_4_Å_eV": 0.1, "greatest_eV": {"here": 0.84, "at_the_same_sites_in_the_perfect_film": 0.73}, "number_over_+0.8_eV": {"here": 1, "at_the_same_sites_in_the_perfect_film": 0}}, "rough_addition_to_the_shifts_beside_the_defect_if_it_were_alone,_with_no_background_or_free_carriers,_as_a_point_charge_in_the_film's_calculated_static_permittivity_eV": 0.16, "mean_seconds_for_one_hole_on_16_vCPUs,_with_the_last_two_starting_from_r²SCAN's_orbitals": {"the start in PBEsol": 249, "r²SCAN": 376, "LAK": 700, "HSE06": 2676}, "run_times": ["r²SCAN ground state, with core levels and field gradients, in VASP, 2 runs (174 to 175 atoms): 438 to 468 s each on 16 vCPUs (Intel Xeon).", "single points with a core hole in r²SCAN, then LAK, then HSE06, in VASP, 2 runs (175 atoms): 3,646 to 4,361 s each on 16 vCPUs (AMD EPYC).", "LAK ground state, with core levels and field gradients, in VASP (175 atoms): 556 s on 16 vCPUs (Intel Xeon).", "HSE06 ground state, with core levels and field gradients, in VASP (175 atoms): 2,359 s on 16 vCPUs (Intel Xeon)."]}